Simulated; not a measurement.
{"formula": "Cu2SiSeS2", "space_group": "Imm2", "property": "point defect", "of": {"defect": "S vacancy"}, "method": {"name": "DD-RSH-CAM supercell at one k-point, with the atoms held where r²SCAN left them after a search in PBEsol, and corrected for its size", "program": "VASP 6.6.1, with our DFT code for the band gap and the permittivities, and pydefect 0.10.1 for the correction", "known_error": "Seven anion vacancies' levels were 0.2 eV from measured ones on average."}, "notes": ["Charges from +2 to −2 were calculated, in a supercell of 54 atoms whose images lie 11.1 Å apart. There, at one mean-value k-point, away from Γ, VASP relaxed twelve defect structures with PBEsol, and then, with r²SCAN, the best at each charge that the defect held. A relaxation stops, often at its first step in the second functional, once it is predicted to gain under 4 meV more in the first or 8 meV in the second, and that gain is counted. One that runs out of steps may have up to 50 meV left. The size correction (after Kumagai and Oba) uses a static permittivity of 9.8 to 12.5 by axis.", "The remaining notes are on the crystal's structure and ground state.", "r²SCAN puts Cu's and Ag's filled d levels too high, so such a compound's gap is typically 0.6 to 1.1 eV too narrow, and can close."], "caution": "Some of these results are doubtful; see the notes after them.", "structure": {"cell": {"a": 3.745, "b": 11.056, "c": 5.371}, "sites": [["Cu", "4d", 0, 0.3252, 0], ["Si", "2a", 0, 0, 0.0602], ["Se", "2b", 0, 0.5, 0.2856], ["S", "4d", 0, 0.1631, 0.2632]], "relaxed_in": "r²SCAN", "starting_structure": "a calculated one, made by putting other elements into a structure from the Materials Project or the Crystallography Open Database and relaxing it with the learned potential PET-OMat"}, "values": {"host_band_gap_eV": 1.66, "stable_charges": [0], "transition_levels": []}, "ground_state": {"method": "r²SCAN", "program": "our DFT code", "energy_above_hull_meV_per_atom": 5, "magnetic_order": "none"}, "notes_on_the_results": {"notes": ["VASP then ran DD-RSH-CAM on three of the defect's structures and on the perfect cell, with the atoms held. Those are the states that were stable in r²SCAN or might become so, and the hybrid hasn't tested any other charge. The valence-band top is the perfect cell's highest level, moved by r²SCAN's step from its k-point to the true top, and the gap of 1.7 eV is DD-RSH-CAM's by our DFT code. DD-RSH-CAM's share of exact exchange falls from 100% at short range to 12% at long range, which is the inverse of the crystal's electronic permittivity, and is half way between at 0.4 Å. In our tests DD-RSH-CAM gives Cu₂O its measured gap, but makes those of CuCl, CuBr and CuI 0.5 to 0.8 eV too wide.", "The defect is neutral at every Fermi level, with no level found in the gap. No positive state was found to be stable in the gap. No negative state was found to be stable in the gap (though the crossing (0/−1) lies only 0.12 eV inside the conduction band).", "Counting from the valence-band top, the study from r²SCAN's energies, in HSE06's gap of 1.3 eV, has no level in the gap.", "At a charge of 0, its nearest Si (at first 2.11 Å away) moves about 0.5 Å inwards, and its 3 nearest Cu (at first 2.27 Å away) move by 0.3 to 0.8 Å inwards.", "At a charge of 0, DD-RSH-CAM leaves a force of 1.3 eV/Å, net of any in the perfect cell, on an atom, so that state might gain up to some tenths of an eV by relaxing.", "Another form of this crystal is 5 meV per atom lower, so this one may be unstable to a distortion that this supercell can't hold."]}, "run_times": {"this_property": ["Our DFT code, r²SCAN DFPT permittivity and Born charges with their ground state (6 atoms, 320 k-points, further k-points of its own for the field's response): 35 s on 16 vCPUs (AMD EPYC).", "Our DFT code, RPA@r²SCAN dielectric matrix at one q-point with its ground state (6 atoms, 9 k-points, 998 empty bands, 150 eV screening cutoff): 15 s on 16 vCPUs (AMD EPYC).", "Our DFT code, DD-RSH-CAM single point (6 atoms, 135 k-points): 48 s on 16 vCPUs (AMD EPYC).", "Our DFT code, DD-RSH-CAM's screened stand-in single point with band energies (6 atoms, 135 k-points, bands at 1 k-point): 62 s on 16 vCPUs (AMD EPYC).", "Our DFT code, r²SCAN single point (6 atoms, 72 k-points): 6 s on 4 vCPUs (Intel Xeon 6975P-C).", "Our DFT code, HSE06 single point with band energies (6 atoms, 135 k-points, bands at 1 k-point): 36 s on 16 vCPUs (AMD EPYC).", "Our DFT code, r²SCAN single point with band energies (6 atoms, 243 k-points, bands at 4 k-points): 10 s on 4 vCPUs (AMD EPYC).", "Our DFT code, r²SCAN DFPT Γ-point phonons, permittivity and Born charges with their ground state (6 atoms, 320 k-points, further k-points of its own for the field's response): 2.4 min on 4 vCPUs (Intel Xeon 6975P-C).", "pydefect, finite-size charge corrections, 13 runs: 2 to 3 s each on 4 vCPUs, summing to 31 s.", "Its runs, timed or not, include those on the perfect crystal, and the semilocal search for the defect's structures."]}}